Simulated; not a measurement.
{"formula": "MgIrZnSi", "space_group": "P-6m2", "property": "orbital make-up of the electronic states", "method": {"name": "r²SCAN, with Löwdin's projections of the states", "program": "our DFT code", "known_error": "In our tests on 61 crystals, our DFT code and VASP agreed within 0.05 eV on a centre and 1 point on a share nine times in ten, but another choice of orbitals often changes a share by 10 to 60% of itself, and typically moves a centre by 0.1 eV, or by 0.3 for an early metal's d and 0.7 for a metal's p."}, "notes": ["Our DFT code projects the states on free atoms' orbitals, made orthogonal by Löwdin's method, and our own script averages over energy, so counts and shares are approximate.", "A shell's centre is the mean energy of the middle 80% of its filled states, over all its element's atoms, and its marks are the means around their 10% and 90% points. Its count includes its share of the bonds, so a formally empty shell has one too.", "In our tests against measurement (in arXiv:1505.05245 and arXiv:2007.11150), r²SCAN put the d states of Zn and Cd 1.6 to 3.2 eV too high.", "Energies are from the Fermi level, and states are counted down to −12 eV, or −17 for Zn 3d and Si 3p. A shell may have gaps between its marks, so its centre is a mean and needn't be a level. Weight in a distant band can pull a mark far out, and the centre too.", "Densities of states are of both spins, and are converged to about 5%, except beside narrow peaks and in dips. Those at the Fermi level are averaged over about 0.1 eV, so beside a steep edge they take in its tail.", "The rest of the states lies in shells that aren't named, such as most elements' outer s, or in no orbital, as between the atoms. Most metals' empty p shells aren't projected on, so their neighbours' counts and shares take in part of that weight.", "These states are calculated without spin–orbit coupling, which would split Ir 5d."], "structure": {"cell": {"a": 4.102, "c": 8.519}, "sites": [["Mg", "2g", 0, 0, 0.3207], ["Ir", "1a", 0, 0, 0], ["Ir", "1d", "1/3", "2/3", 0.5], ["Zn", "2h", "1/3", "2/3", 0.1656], ["Si", "1e", "2/3", "1/3", 0], ["Si", "1f", "2/3", "1/3", 0.5]], "relaxed_in": "r²SCAN", "starting_structure": "a calculated one from the Open Quantum Materials Database"}, "values": {"filled_shells": {"Ir 5d": {"electrons_per_atom": 8.4, "centre_eV": -3.4, "lower_mark_eV": -5.8, "upper_mark_eV": -1.5}, "Zn 3d": {"electrons_per_atom": 10.0, "centre_eV": -7.49, "lower_mark_eV": -7.8, "upper_mark_eV": -7.0}, "Si 3p": {"electrons_per_atom": 3.3, "centre_eV": -4.02, "lower_mark_eV": -7.1, "upper_mark_eV": -0.7}}, "states_at_the_fermi_level_per_eV_per_atom": 0.16, "mean_states_per_eV_per_atom_in_ranges_from_the_fermi_level": {"−1.5 to 0 eV": 0.39, "−0.3 to 0 eV": 0.19, "0 to 0.3 eV": 0.15, "0 to 1.5 eV": 0.15}, "shares_at_the_fermi_level_percent": {"Si 3p": 38, "Ir 5d": 32, "Zn 3d": 1, "the rest": 29}, "states_at_the_fermi_level_per_eV_per_atom_of_its_element": {"Ir 5d": 0.21, "Zn 3d": 0.005, "Si 3p": 0.24}}, "ground_state": {"method": "r²SCAN", "program": "our DFT code", "energy_above_hull_meV_per_atom": 0, "magnetic_order": "none"}, "notes_on_the_results": {"notes": ["Within 1.5 eV of the Fermi level the density of states, per eV and atom and averaged over about 0.1 eV, is highest (0.55) at −0.60 eV. Within 1.5 eV of the Fermi level it is lowest (0.11) at +0.80 eV."]}, "run_times": {"this_property": ["Our DFT code, r²SCAN single point with density of states (8 atoms, 400 k-points, 2,888-point k-mesh for the density of states): 37 s on 4 vCPUs (AMD EPYC)."]}}